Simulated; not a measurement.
{"formula": "Co2AlSi", "space_group": "P4/mmm", "property": "relaxed structure and formation energy", "method": {"name": "r²SCAN", "program": "dft", "known_error": "On magnetic metals in our tests, it missed measured formation enthalpies by 0.08 eV per atom and volumes by 2% on average. Its competing phases and elements may have used any of our builds. Put on one zero, their energies agreed within 0.13 meV per atom in nine of ten, but about one magnetic run in fifty ended in another state."}, "notes": ["A learned potential took the relaxation's first steps, and DFT finished it. No distortion of lower symmetry was looked for, except any that an order of spins or orbitals brings, so the crystal may be unstable against one.", "The hull is built from a list of measured and predicted phases of these elements, in the same method. Most of those were relaxed by a learned potential and then loosely by DFT, which in a few left the potential's cell as it was.", "In our tests the cohesive energies of 22 transition metals missed by 0.4 eV per atom on average, and a compound carries its elements' errors in proportion.", "The states at the Fermi level are averaged over about 0.1 eV.", "The formation energy is relative to ferromagnetic fcc Co (lower in r²SCAN than its usual form), fcc Al and diamond Si.", "r²SCAN puts the magnetic metals Cr, Fe and Co too low in energy beside many of their compounds, so one that has been made can seem unstable, most of all where that element is among its competing phases. In our tests, the formation energies of CoSb, Co₂P, Zr₂Co, HfCo₂, FeGe, FeSi and Cr₃Si lay about 0.1 to 0.2 eV per atom above measured ones, but those of Pt's alloys with Cr or Fe (CrPt₃, FePt, FePt₃ and Fe₃Pt) lay about as far below.", "r²SCAN can give a metal moments that are too large, or that the real one lacks, and can choose the wrong order."], "structure": {"cell": {"a": 2.783, "c": 5.623}, "sites": [["Co", "2g", 0, 0, 0.2673], ["Al", "1c", 0.5, 0.5, 0], ["Si", "1d", 0.5, 0.5, 0.5]], "relaxed_in": "r²SCAN", "before_relaxation": {"source": "a calculated one from the Alexandria database", "space_group": "P4/mmm", "cell": {"a": 2.809, "c": 5.677}, "sites": [["Co", "2g", 0, 0, 0.2674], ["Al", "1c", 0.5, 0.5, 0], ["Si", "1d", 0.5, 0.5, 0.5]]}}, "values": {"formation_energy_eV_per_atom": -0.516, "energy_above_hull_meV_per_atom": 0, "cohesive_energy_eV_per_atom": 4.94, "band_gap_eV": 0.0, "states_at_fermi_level_per_eV_per_atom": 0.24, "unenhanced_sommerfeld_coefficient_mJ_per_K2_per_mol_of_atoms": 0.57, "density_g_per_cm3": 6.59, "volume_Å3_per_atom": 10.89, "magnetic_order": "ferromagnetic", "kind_of_order_is_decided_in_this_method": true, "net_moment_μB_per_formula_unit": 1.24, "dimensions_of_bonding": 3, "is_polar": false, "nearest_neighbours_Å": {"Co–Si": 2.36, "Co–Al": 2.48}, "neighbours": {"Co": "4 Si at 2.36 Å, 4 Al at 2.48 Å and 5 Co (1 at 2.62 and 4 at 2.78 Å)", "Al": "8 Co at 2.48 Å, 4 Al at 2.78 Å and 2 Si at 2.81 Å", "Si": "8 Co at 2.36 Å, 4 Si at 2.78 Å and 2 Al at 2.81 Å"}, "lowest_mixture_of_other_formulas": [{"formula": "Co6Al5Si", "space_group": "Cmmm", "share_of_atoms": 0.6, "formation_energy_eV_per_atom": -0.538, "structure_is_from": "Alexandria"}, {"formula": "CoSi", "space_group": "P2_13", "share_of_atoms": 0.4, "formation_energy_eV_per_atom": -0.479, "structure_is_from": "the Materials Project"}], "energy_above_that_mixture_meV_per_atom": -2}, "notes_on_the_results": {"notes": ["Another structure of this formula, one built by analogy with a form of Fe₂AlSi, in space group Fm-3m, lies 1 meV per atom below the crystal, which counts as a tie, and has nearly the same volume.", "The relaxed crystal is itself among the listed phases, one from Alexandria."]}, "run_times": {"relaxation_and_ground_state": ["The learned potential PET-OMat, first guess at the structure, which DFT may not use (4 atoms): 13 s on 4 vCPUs (AMD EPYC).", "r²SCAN single point, 16 runs: from 5 s (4 atoms, 192 k-points, spin-polarised) to 12 s (8 atoms, 400 k-points, spin-polarised, light settings) on 4 vCPUs (AMD EPYC), summing to 2.3 min.", "r²SCAN single point (8 atoms, 1,050 k-points, spin-polarised): 8 s on 16 vCPUs (AMD EPYC).", "r²SCAN relaxation (4 atoms, 800 k-points, spin-polarised, 6 steps): 14 s on 4 vCPUs (AMD EPYC).", "r²SCAN relaxation, 3 runs (spin-polarised): from 11 s (8 atoms, 450 k-points, 7 steps) to 15 s (4 atoms, 4,624 k-points, 4 steps) on 16 vCPUs (AMD EPYC), summing to 40 s.", "r²SCAN single point with band energies (4 atoms, 4,624 k-points, bands at 423 k-points, spin-polarised): 9 s on 16 vCPUs (AMD EPYC).", "Together these used 26 vCPU-minutes."]}}